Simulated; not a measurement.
{"material": "amorphous SiO₂/largely crystalline HfO₂ with an oxide layer of 75% La and 25% Al", "family": "dipole layers between amorphous silica and largely crystalline hafnia", "design": {"dopant": "La", "codopant": "Al", "share": 25}, "added_cations_1e14_per_cm2": {"Al": 1.81, "La": 5.44}, "method": "Learned potentials made this structure. NEP89 quenched the two films, and PET-MAD relaxed them, and then, with every mass set to 25 u, melted the middle of the stack at 5000 K, held it at 3200 K for 4.5 ps, cooled it to 1400 K in 9 ps and then to 100 K, and relaxed it. r²SCAN at 500 eV (PAW, Γ point, dipole correction) then relaxed it for up to 12 steps, towards 0.12 eV/Å. Atoms tagged 0 stayed where the potentials put them, and those tagged 2 moved as one body. The undoped stacks' and crystalline oxides' values were calculated beforehand in the DFT code, with the same PAW files. A threshold shift is the vacuum step of a blank, which is the same stack with a layer of HfO₂, less this stack's.", "check_against_measurements": "This method missed its check: for six elements, differences between mean shifts were 0.32 V off, where 0.25 was allowed and predicting no change gives 0.44. That supports a large change's direction, and not its size. The other quantities are unchecked. Measured with Al alone, in other stacks: +40 mV for each 10¹⁴/cm² (Suarez-Segovia et al., IEEE Electron Device Letters), and +0.12 V for 0.56 nm of its oxide (Zheng et al., IEEE Transactions on Electron Devices, 2022).", "limits": "There is no silicon channel, gate metal or fixed charge, and the layer was put at the interface by hand. The potentials have no explicit long-range electrostatics. PET-MAD's energies favour large dipoles more than r²SCAN's do, so it probably exaggerates differences between layers. The slab's free faces can set its gap. The melt's height is fixed by an assumed volume for each oxide, which the added thickness mostly repeats.", "note": "This is one small glass. Its step scatters from glass to glass by 0.6 to 1.2 V, depending on the layer, so only the mean of many is a prediction. A state's shares are as the DFT code divides it among the atoms, and another division would give other shares.", "zero_of_the_shifts": "The blank only adds HfO₂ to HfO₂, which should shift nothing, yet its vacuum step lies 0.26 ± 0.05 V from that of the stack with no layer, for an unknown cause. So the zero of these shifts is unsure by about that much, and those from the blank were mostly more negative than the measured ones.", "threshold_shift_of_all_cells_V": {"mean": -0.486, "standard_error": 0.073, "cells": 128, "mean_from_the_stack_with_no_layer": -0.221}, "r2SCAN": {"vacuum_step_hafnia_less_silica_eV": -0.037, "slab_gap_eV": 3.933, "highest_filled_state_shares": {"Si": 0.0, "O": 0.93, "Hf": 0.02, "La": 0.05, "Al": 0.0}, "lowest_empty_state_shares": {"Si": 0.21, "O": 0.61, "Hf": 0.01, "La": 0.17, "Al": 0.0}, "threshold_shift_V": -1.491, "largest_force_left_eV_per_angstrom": 0.302, "dopants": {"Al": {"effective_coordination_number": 4.74, "oxygen_bond_angstrom": 1.84, "share_of_its_oxygens_on_Si": 0.1, "share_of_its_oxygens_on_Hf": 1.0}, "La": {"effective_coordination_number": 4.59, "oxygen_bond_angstrom": 2.379, "share_of_its_oxygens_on_Si": 0.5, "share_of_its_oxygens_on_Hf": 0.44}}, "Si_O_Si_bridges": 41, "oxygens_on_one_Si": 14, "O_O_bonds": 0}, "structure_from_the_learned_potentials": {"cell_angstrom": [10.5, 10.5, 29.0], "elements": "Si O O O O O O O O O Si O Si O O Si Si Si O O O O Si O O O O O Si O O Si O O O Si Si O O O O O O O O Si O Si O O Si Si Si O Si Si Si Si O O Si O O Si O O O Si O O Si O O O Hf Hf Hf O O Hf Hf O O O O Hf O O O Hf O O Hf O O O Hf O O Hf Hf Hf O Hf O O O O Hf O Hf O O O Hf Hf O O O O Hf O Hf O Hf O O O O Hf O O O O O O O Hf O O O O Hf Hf O La La O O O O O La Al O O La O Al O O La O La", "tags": "10111111100010110000100100100100111111000100100010111111100011001100011121121111111122221112121212122121122122222111212221212212122211211121122211111111111111111111", "positions_angstrom": [[6.57, 0.182, 16.433], [1.604, 3.578, 8.511], [8.989, 1.527, 9.662], [9.77, 4.024, 9.881], [7.137, 5.524, 11.909], [8.073, 9.651, 9.666], [6.891, 0.375, 11.755], [5.394, 4.69, 10.255], [5.508, 9.226, 10.393], [5.848, 6.997, 8.873], [1.526, 3.075, 6.978], [8.261, 9.441, 5.246], [8.892, 4.314, 16.405], [1.726, 1.472, 6.912], [9.442, 6.451, 12.344], [1.182, 8.752, 12.237], [8.939, 3.014, 5.892], [4.393, 4.19, 6.92], [9.164, 0.213, 7.369], [5.529, 4.785, 5.861], [4.723, 1.192, 10.364], [5.599, 0.946, 6.075], [9.341, 0.075, 5.752], [2.542, 9.534, 12.652], [7.541, 5.536, 7.431], [2.897, 3.779, 6.314], [6.147, 3.004, 11.922], [0.413, 10.182, 5.49], [8.28, 0.438, 8.69], [1.667, 7.203, 11.967], [4.138, 5.215, 8.152], [7.196, 8.347, 5.878], [1.668, 5.013, 10.669], [7.485, 8.204, 11.812], [9.183, 2.761, 12.224], [9.582, 2.581, 10.732], [1.597, 9.045, 9.348], [4.713, 5.219, 12.817], [1.435, 9.415, 7.73], [3.192, 10.084, 5.842], [8.231, 4.339, 5.189], [9.97, 3.454, 15.584], [5.116, 2.912, 7.615], [6.744, 0.899, 8.405], [8.259, 6.74, 9.756], [7.1, 5.345, 5.871], [7.702, 2.66, 6.916], [7.386, 6.855, 8.374], [2.933, 9.797, 9.922], [7.171, 6.848, 5.191], [0.884, 3.86, 9.88], [4.794, 5.911, 9.424], [5.663, 1.487, 11.732], [6.292, 1.71, 16.04], [4.466, 10.223, 9.662], [8.168, 6.689, 11.429], [7.045, 9.473, 10.906], [1.708, 10.411, 6.474], [7.702, 8.119, 7.408], [9.097, 1.572, 5.101], [5.813, 4.611, 11.821], [3.742, 6.662, 10.377], [4.488, 10.1, 8.071], [6.295, 1.896, 7.213], [0.67, 9.358, 10.701], [4.644, 1.124, 12.911], [5.653, 8.899, 5.896], [4.717, 10.113, 6.462], [10.487, 3.394, 6.403], [0.826, 2.422, 10.701], [2.152, 6.562, 10.585], [1.585, 7.413, 9.312], [4.61, 5.954, 23.899], [3.515, 5.741, 19.476], [5.13, 6.15, 18.303], [6.049, 9.457, 22.372], [10.301, 6.135, 18.391], [1.787, 0.19, 18.059], [1.064, 5.999, 20.231], [7.916, 0.783, 19.796], [2.482, 7.681, 19.757], [0.086, 8.927, 13.389], [9.527, 5.866, 16.5], [6.299, 5.966, 20.202], [2.168, 5.956, 23.848], [0.798, 2.456, 22.367], [9.86, 9.456, 23.899], [4.934, 0.707, 22.081], [3.996, 2.995, 17.454], [5.171, 9.43, 18.638], [8.919, 9.565, 20.039], [10.183, 7.706, 22.084], [10.417, 9.635, 18.501], [4.935, 7.705, 22.086], [7.408, 4.395, 15.79], [10.184, 4.207, 22.083], [5.561, 3.579, 16.214], [2.168, 2.456, 23.84], [7.037, 0.124, 18.017], [8.714, 4.205, 23.476], [6.051, 2.456, 22.377], [7.538, 4.213, 19.754], [9.86, 5.956, 23.899], [7.801, 7.774, 19.779], [5.142, 9.818, 16.533], [4.934, 4.205, 22.085], [2.21, 0.704, 21.885], [9.224, 7.894, 18.294], [0.799, 5.957, 22.373], [2.168, 9.46, 23.846], [3.462, 4.204, 23.473], [7.419, 2.459, 23.855], [7.462, 4.202, 21.892], [1.856, 5.36, 14.672], [2.217, 4.183, 19.818], [3.739, 5.655, 14.55], [7.462, 0.711, 21.892], [6.308, 2.376, 20.13], [7.461, 7.706, 21.891], [4.609, 9.455, 23.896], [3.462, 0.704, 23.471], [6.45, 7.705, 18.268], [6.048, 5.955, 22.375], [3.871, 7.864, 18.124], [3.463, 7.704, 23.474], [7.419, 9.459, 23.846], [6.405, 9.451, 20.264], [2.212, 4.208, 21.886], [1.11, 9.395, 20.207], [8.713, 7.705, 23.475], [9.862, 2.454, 23.896], [10.183, 0.705, 22.081], [4.812, 5.635, 16.387], [8.818, 5.874, 19.754], [4.609, 2.453, 23.899], [1.015, 2.365, 20.174], [8.816, 2.641, 20.193], [2.666, 0.67, 19.801], [7.419, 5.957, 23.848], [1.235, 7.622, 18.168], [0.027, 9.337, 16.414], [2.211, 7.706, 21.89], [0.799, 9.456, 22.371], [8.714, 0.705, 23.475], [7.401, 9.836, 15.323], [2.347, 8.989, 16.259], [10.466, 4.451, 13.517], [3.522, 2.684, 20.067], [4.122, 3.6, 14.886], [1.483, 2.696, 13.716], [9.647, 1.031, 18.484], [4.489, 0.806, 18.809], [2.207, 2.479, 15.864], [10.136, 2.71, 18.966], [3.738, 7.707, 14.728], [0.805, 4.105, 18.349], [2.344, 1.288, 12.36], [8.812, 3.81, 18.008], [4.895, 2.549, 18.96], [2.899, 0.37, 15.045], [5.99, 4.147, 18.352], [4.748, 9.604, 14.071], [3.642, 9.36, 20.094], [9.152, 8.331, 15.04]]}, "structure_after_r2SCAN": {"cell_angstrom": [10.5, 10.5, 29.0], "elements": "Si O O O O O O O O O Si O Si O O Si Si Si O O O O Si O O O O O Si O O Si O O O Si Si O O O O O O O O Si O Si O O Si Si Si O Si Si Si Si O O Si O O Si O O O Si O O Si O O O Hf Hf Hf O O Hf Hf O O O O Hf O O O Hf O O Hf O O O Hf O O Hf Hf Hf O Hf O O O O Hf O Hf O O O Hf Hf O O O O Hf O Hf O Hf O O O O Hf O O O O O O O Hf O O O O Hf Hf O La La O O O O O La Al O O La O Al O O La O La", "tags": "10111111100010110000100100100100111111000100100010111111100011001100011121121111111122221112121212122121122122222111212221212212122211211121122211111111111111111111", "positions_angstrom": [[5.819, -0.223, 16.035], [1.604, 3.578, 8.511], [9.034, 1.532, 9.576], [9.767, 4.079, 9.757], [6.927, 5.577, 12.012], [8.076, 9.612, 9.625], [6.981, 0.487, 11.59], [5.389, 4.675, 10.247], [5.473, 9.24, 10.41], [5.848, 6.997, 8.873], [1.526, 3.075, 6.978], [8.261, 9.441, 5.246], [8.104, 3.76, 16.122], [1.726, 1.472, 6.912], [9.189, 6.586, 12.473], [1.124, 8.841, 12.087], [8.939, 3.014, 5.892], [4.393, 4.19, 6.92], [9.164, 0.213, 7.369], [5.529, 4.785, 5.861], [4.653, 1.17, 10.412], [5.599, 0.946, 6.075], [9.341, 0.075, 5.752], [2.478, 9.599, 12.546], [7.541, 5.536, 7.431], [2.897, 3.779, 6.314], [5.818, 2.971, 12.075], [0.413, 10.182, 5.49], [8.28, 0.438, 8.69], [1.589, 7.272, 11.854], [4.138, 5.215, 8.152], [7.196, 8.347, 5.878], [1.686, 5.016, 10.642], [7.333, 8.253, 11.815], [8.763, 2.907, 11.95], [9.507, 2.654, 10.619], [1.578, 8.997, 9.296], [4.434, 5.229, 12.728], [1.435, 9.415, 7.73], [3.192, 10.084, 5.842], [8.231, 4.339, 5.189], [9.171, 2.855, 15.334], [5.116, 2.912, 7.615], [6.744, 0.899, 8.405], [8.188, 6.718, 9.805], [7.1, 5.345, 5.871], [7.702, 2.66, 6.916], [7.386, 6.855, 8.374], [2.932, 9.658, 9.895], [7.171, 6.848, 5.191], [0.871, 3.867, 9.879], [4.79, 5.908, 9.424], [5.602, 1.388, 11.809], [5.567, 1.342, 15.847], [4.408, 10.227, 9.669], [7.979, 6.699, 11.45], [7.018, 9.54, 10.845], [1.708, 10.411, 6.474], [7.702, 8.119, 7.408], [9.097, 1.572, 5.101], [5.618, 4.588, 11.858], [3.734, 6.685, 10.362], [4.488, 10.1, 8.071], [6.295, 1.896, 7.213], [0.59, 9.35, 10.566], [4.76, 0.677, 12.974], [5.653, 8.899, 5.896], [4.717, 10.113, 6.462], [10.487, 3.394, 6.403], [0.723, 2.484, 10.76], [2.129, 6.566, 10.523], [1.564, 7.362, 9.222], [3.862, 5.494, 23.5], [2.778, 5.3, 19.142], [4.408, 5.709, 17.998], [5.301, 8.997, 21.974], [9.593, 5.742, 17.995], [1.026, -0.16, 17.69], [0.316, 5.538, 19.812], [7.169, 0.305, 19.406], [1.756, 7.252, 19.343], [0.04, 9.031, 13.241], [8.841, 5.258, 16.154], [5.56, 5.508, 19.819], [1.42, 5.496, 23.449], [0.05, 1.996, 21.968], [9.113, 8.995, 23.5], [4.186, 0.246, 21.682], [3.183, 2.733, 17.118], [4.442, 8.985, 18.221], [8.186, 9.097, 19.651], [9.435, 7.246, 21.686], [9.704, 9.178, 18.119], [4.187, 7.244, 21.687], [6.658, 3.915, 15.444], [9.436, 3.746, 21.684], [4.793, 3.164, 15.832], [1.42, 1.996, 23.442], [6.319, -0.408, 17.593], [7.967, 3.744, 23.077], [5.304, 1.995, 21.979], [6.801, 3.733, 19.38], [9.113, 5.495, 23.5], [7.078, 7.322, 19.379], [4.411, 9.403, 16.033], [4.186, 3.744, 21.686], [1.462, 0.243, 21.487], [8.504, 7.444, 17.899], [0.052, 5.496, 21.974], [1.42, 8.999, 23.447], [2.714, 3.743, 23.074], [6.671, 1.998, 23.456], [6.714, 3.741, 21.493], [1.237, 5.131, 14.693], [1.494, 3.727, 19.43], [3.111, 5.417, 14.339], [6.714, 0.251, 21.493], [5.558, 1.904, 19.718], [6.713, 7.245, 21.492], [3.861, 8.994, 23.498], [2.714, 0.244, 23.072], [5.727, 7.248, 17.889], [5.301, 5.494, 21.976], [3.177, 7.402, 17.765], [2.715, 7.244, 23.076], [6.671, 8.999, 23.447], [5.662, 9.009, 19.857], [1.464, 3.747, 21.488], [0.389, 8.955, 19.813], [7.966, 7.245, 23.076], [9.115, 1.994, 23.497], [9.435, 0.245, 21.682], [4.155, 5.238, 16.04], [8.069, 5.408, 19.317], [3.862, 1.993, 23.501], [0.277, 1.917, 19.798], [8.073, 2.158, 19.878], [1.948, 0.238, 19.418], [6.671, 5.496, 23.449], [0.513, 7.219, 17.775], [-0.65, 8.985, 16.04], [1.464, 7.245, 21.492], [0.051, 8.996, 21.972], [7.967, 0.245, 23.077], [6.659, 9.525, 14.845], [1.735, 9.05, 15.681], [9.766, 4.355, 13.557], [2.798, 2.226, 19.693], [3.454, 3.27, 14.365], [0.78, 2.698, 13.57], [8.892, 0.565, 18.122], [3.745, 0.382, 18.332], [1.172, 2.437, 15.823], [9.369, 2.222, 18.642], [3.156, 7.438, 14.381], [0.046, 3.606, 17.966], [2.416, 1.532, 12.776], [8.004, 3.237, 17.686], [4.15, 2.119, 18.547], [2.058, 0.578, 14.866], [5.255, 3.698, 17.975], [4.61, 8.825, 13.471], [2.923, 8.937, 19.684], [8.68, 8.356, 14.352]]}, "run_times": ["melt and quench of 2 cells with the learned potential PET-MAD, 64 runs (164 atoms): 2,437 to 4,564 s each on 4 vCPUs (AMD EPYC, Intel Xeon).", "r²SCAN relaxation, 128 runs (164 atoms): 139 to 1,220 s each on 16 vCPUs (AMD EPYC, Intel Xeon).", "HSE06 single point, 4 runs (164 atoms): 522 to 1,167 s each on 16 vCPUs (AMD EPYC, Intel Xeon)."]}